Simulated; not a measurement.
{"series": "Na adatoms on faces of Pt", "what_changes": "the face", "about": "These values are gathered from the members' own records, and the series may have further members that aren't given here. A pair of members is compared in the methods that have both. The methods disagree on it if two put it in opposite orders, each by more than any stated margin, and it's otherwise too close to tell if one is within that margin. Signs are counted likewise. A percentage is null where the mean size is within the margin. Agreement between methods doesn't show that they're right.", "quantities": [{"quantity": "barrier for hopping, in the easiest direction, in eV", "methods_and_checks": ["Plane-wave PAW in the DFT code. Sites and paths were searched on a learned potential that was corrected to each member's first method, and were converged in every semilocal one, while any hybrid's values are single points. A barrier for hopping is the highest saddle on the lowest route that was found from the adatom's lowest site to a copy of it, less that site's energy. On flat faces, mostly of metals, r²SCAN+rVV10's barriers have a median error of 26% against 87 measurements, which misses our mark of 20%."], "members": [{"member": "Pt(100)", "r²SCAN+rVV10": 0.173, "PBEsol": 0.168, "RPBE": 0.166}, {"member": "Pt(111)", "note": "Its own record lists a doubt.", "r²SCAN+rVV10": 0.027, "PBEsol": 0.026, "RPBE": 0.025}], "agreement": {"margin": 0.02, "all methods": {"on_each_member's_sign": {"agree": 2, "disagree": 0}, "on_each_pair's_order": {"agree": 1, "disagree": 0}}, "PBEsol against r²SCAN+rVV10": {"on_each_member's_sign": {"agree": 2, "disagree": 0}, "on_each_pair's_order": {"agree": 1, "disagree": 0}, "mean_difference": -0.003, "mean_absolute_difference_as_percent_of_the_mean_size": 3.0, "mean_absolute_difference_in_changes_between_members_as_percent_of_their_mean_size": 2.7}, "RPBE against r²SCAN+rVV10": {"on_each_member's_sign": {"agree": 2, "disagree": 0}, "on_each_pair's_order": {"agree": 1, "disagree": 0}, "mean_difference": -0.0045, "mean_absolute_difference_as_percent_of_the_mean_size": 4.5, "mean_absolute_difference_in_changes_between_members_as_percent_of_their_mean_size": 3.4}}}, {"quantity": "adsorption energy, in eV", "methods_and_checks": ["Plane-wave PAW in the DFT code. Sites and paths were searched on a learned potential that was corrected to each member's first method, and were converged in every semilocal one, while any hybrid's values are single points. An adsorption energy is from the clean slab and the free atom, and is negative where the atom binds. Against 26 measured adsorption energies of metal atoms, nearly all on metals, r²SCAN+rVV10's median error is 26% (0.53 eV; always guessing the measured median gives 15%), and it binds too strongly in 21. That misses our mark of 10%."], "members": [{"member": "Pt(100)", "r²SCAN+rVV10": -3.344, "PBEsol": -3.196, "RPBE": -2.764}, {"member": "Pt(111)", "note": "Its own record lists a doubt.", "r²SCAN+rVV10": -3.181, "PBEsol": -3.023, "RPBE": -2.638}], "agreement": {"margin": 0.02, "all methods": {"on_each_member's_sign": {"agree": 2, "disagree": 0}, "on_each_pair's_order": {"agree": 1, "disagree": 0}}, "PBEsol against r²SCAN+rVV10": {"on_each_member's_sign": {"agree": 2, "disagree": 0}, "on_each_pair's_order": {"agree": 1, "disagree": 0}, "mean_difference": 0.153, "mean_absolute_difference_as_percent_of_the_mean_size": 4.7, "mean_absolute_difference_in_changes_between_members_as_percent_of_their_mean_size": 6.1}, "RPBE against r²SCAN+rVV10": {"on_each_member's_sign": {"agree": 2, "disagree": 0}, "on_each_pair's_order": {"agree": 1, "disagree": 0}, "mean_difference": 0.562, "mean_absolute_difference_as_percent_of_the_mean_size": 17.2, "mean_absolute_difference_in_changes_between_members_as_percent_of_their_mean_size": 22.7}}}]}